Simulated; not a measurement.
{"material": "amorphous SiO₂/largely crystalline HfO₂ with an oxide layer of 75% Nb and 25% Sc", "family": "dipole layers between amorphous silica and largely crystalline hafnia", "design": {"dopant": "Sc", "codopant": "Nb", "share": 75}, "added_cations_1e14_per_cm2": {"Nb": 5.44, "Sc": 1.81}, "method": "Learned potentials made this structure. NEP89 quenched the two films, and PET-MAD relaxed them, and then, with every mass set to 25 u, melted the middle of the stack at 5000 K, held it at 3200 K for 4.5 ps, cooled it to 1400 K in 9 ps and then to 100 K, and relaxed it. r²SCAN at 500 eV (PAW, Γ point, dipole correction) then relaxed it for up to 12 steps, towards 0.12 eV/Å. Atoms tagged 0 stayed where the potentials put them, and those tagged 2 moved as one body. The undoped stacks' and crystalline oxides' values were calculated beforehand in the DFT code, with the same PAW files. A threshold shift is the vacuum step of a blank, which is the same stack with a layer of HfO₂, less this stack's.", "check_against_measurements": "This method missed its check: for six elements, differences between mean shifts were 0.32 V off, where 0.25 was allowed and predicting no change gives 0.44. That supports a large change's direction, and not its size. The other quantities are unchecked. No measured shift was compared for Nb. Measured with Sc alone, in other stacks: −0.05 V for a whole film of its oxide, with fixed charge taken out (Adachi et al., ECS Transactions 11(4), 157, 2007).", "limits": "There is no silicon channel, gate metal or fixed charge, and the layer was put at the interface by hand. The potentials have no explicit long-range electrostatics. PET-MAD's energies favour large dipoles more than r²SCAN's do, so it probably exaggerates differences between layers. The slab's free faces can set its gap. The melt's height is fixed by an assumed volume for each oxide, which the added thickness mostly repeats.", "note": "This is one small glass. Its step scatters from glass to glass by 0.6 to 1.2 V, depending on the layer, so only the mean of many is a prediction. A state's shares are as the DFT code divides it among the atoms, and another division would give other shares.", "zero_of_the_shifts": "The blank only adds HfO₂ to HfO₂, which should shift nothing, yet its vacuum step lies 0.26 ± 0.05 V from that of the stack with no layer, for an unknown cause. So the zero of these shifts is unsure by about that much, and those from the blank were mostly more negative than the measured ones. This layer's mean shift is negative from the blank and positive from the stack with no layer, so the calculation doesn't show which way it moves a threshold.", "threshold_shift_of_all_cells_V": {"mean": -0.205, "standard_error": 0.066, "cells": 126, "mean_from_the_stack_with_no_layer": 0.056}, "r2SCAN": {"vacuum_step_hafnia_less_silica_eV": -1.511, "slab_gap_eV": 3.533, "highest_filled_state_shares": {"O": 0.96, "Si": 0.0, "Hf": 0.04, "Nb": 0.0, "Sc": 0.0}, "lowest_empty_state_shares": {"O": 0.31, "Si": 0.01, "Hf": 0.05, "Nb": 0.62, "Sc": 0.01}, "threshold_shift_V": 0.561, "largest_force_left_eV_per_angstrom": 0.109, "dopants": {"Nb": {"effective_coordination_number": 4.4, "oxygen_bond_angstrom": 1.912, "share_of_its_oxygens_on_Si": 0.31, "share_of_its_oxygens_on_Hf": 0.42}, "Sc": {"effective_coordination_number": 6.17, "oxygen_bond_angstrom": 2.131, "share_of_its_oxygens_on_Si": 0.08, "share_of_its_oxygens_on_Hf": 0.77}}, "Si_O_Si_bridges": 42, "oxygens_on_one_Si": 12, "O_O_bonds": 0}, "structure_from_the_learned_potentials": {"cell_angstrom": [10.5, 10.5, 29.0], "elements": "O O O O Si O O Si O O O Si O O Si O O Si O O O O O O O O O O Si O Si O Si O O Si O Si O O O O Si O Si O O Si O O Si Si Si O O Si O O O O O Si Si O Si Si O Si Si Si O O O O O O O O O O Hf Hf Hf Hf Hf O Hf O O Hf Hf O O O O O O O O Hf O O O Hf Hf O Hf O O Hf Hf O Hf O O Hf O O O O O O Hf O O Hf Hf Hf O O Hf Hf Hf O Hf O O O O O O O O O Nb Nb O O O O O Nb O O O O Nb Sc O O O O O Nb O O Sc O Nb O", "tags": "01000010101100001000110010110110011101110110101010101000111111100011011021212121222121112212122222112212122111122221211112211211211122221111122111111111111111111111111111", "positions_angstrom": [[1.927, 1.31, 7.476], [6.364, 0.404, 13.714], [3.949, 4.829, 5.705], [0.362, 1.265, 5.355], [1.901, 1.433, 5.843], [4.692, 8.739, 5.221], [6.531, 6.93, 11.509], [2.369, 4.428, 5.835], [0.912, 1.558, 12.186], [0.579, 6.617, 7.279], [1.088, 6.314, 11.656], [2.526, 6.18, 15.669], [9.398, 4.539, 7.056], [5.057, 4.369, 7.906], [8.849, 8.543, 5.9], [2.846, 0.21, 5.329], [10.02, 9.956, 11.752], [0.757, 1.27, 8.592], [10.086, 7.746, 5.179], [2.122, 8.178, 5.7], [6.105, 5.227, 15.284], [8.922, 5.783, 11.392], [7.41, 8.107, 5.268], [7.438, 3.297, 8.281], [5.117, 2.876, 10.126], [5.612, 6.641, 6.514], [4.943, 7.97, 9.456], [1.84, 8.78, 11.22], [5.364, 5.053, 6.475], [0.186, 3.937, 11.677], [4.205, 2.856, 11.508], [6.166, 9.104, 7.339], [8.04, 3.655, 6.804], [2.692, 3.164, 11.046], [0.087, 5.216, 9.389], [8.63, 8.262, 9.051], [9.86, 1.13, 7.788], [10.252, 0.636, 12.804], [4.243, 1.498, 12.404], [0.671, 2.487, 9.62], [2.357, 2.89, 5.281], [7.742, 9.468, 9.7], [7.536, 6.048, 10.618], [6.804, 4.389, 5.994], [1.144, 2.776, 11.143], [1.598, 4.3, 7.29], [5.712, 9.34, 11.526], [5.981, 8.136, 6.031], [7.112, 1.043, 11.214], [1.528, 5.65, 5.08], [6.522, 10.267, 10.431], [9.491, 1.085, 6.201], [6.054, 3.774, 9.097], [8.904, 10.156, 5.749], [3.611, 9.394, 7.527], [0.962, 7.053, 5.761], [3.862, 6.712, 16.466], [10.06, 8.261, 9.817], [7.872, 6.862, 9.276], [0.957, 10.454, 9.497], [6.693, 4.769, 10.188], [7.218, 1.385, 12.803], [5.269, 7.838, 11.062], [8.875, 8.168, 7.475], [4.966, 9.235, 8.418], [0.256, 5.11, 7.794], [3.993, 7.21, 11.786], [10.441, 5.381, 11.0], [3.306, 9.262, 5.927], [0.498, 9.347, 10.569], [5.392, 0.054, 9.287], [8.444, 2.309, 5.981], [2.583, 6.579, 23.858], [2.604, 2.345, 19.86], [2.579, 1.33, 23.861], [0.002, 5.865, 17.609], [6.081, 9.019, 23.916], [7.067, 0.801, 17.769], [4.328, 1.369, 21.906], [5.989, 0.147, 20.376], [9.582, 5.208, 22.386], [4.331, 2.623, 23.491], [0.832, 7.871, 23.488], [6.17, 5.825, 17.258], [7.83, 7.872, 23.488], [2.691, 6.162, 14.063], [0.721, 5.947, 19.545], [9.769, 0.051, 20.192], [7.83, 1.372, 21.906], [0.831, 2.621, 23.489], [0.89, 9.32, 19.775], [2.582, 9.02, 23.92], [1.917, 2.423, 17.312], [0.833, 4.093, 22.1], [0.827, 1.371, 21.904], [2.581, 3.771, 23.918], [9.58, 6.576, 23.858], [7.828, 6.622, 21.904], [1.298, 7.233, 15.934], [4.207, 0.958, 19.853], [6.079, 6.578, 23.858], [9.581, 3.767, 23.912], [9.95, 1.927, 17.233], [2.583, 10.458, 22.392], [7.783, 0.795, 19.697], [6.081, 1.33, 23.861], [6.081, 5.208, 22.387], [0.071, 0.322, 14.387], [9.146, 2.457, 19.672], [8.009, 7.36, 19.736], [3.04, 3.798, 18.481], [7.831, 9.345, 22.1], [6.081, 10.458, 22.391], [9.582, 9.016, 23.912], [6.082, 3.77, 23.915], [7.831, 4.037, 19.543], [4.329, 6.62, 21.901], [9.388, 5.318, 20.266], [4.195, 9.952, 18.427], [2.585, 5.201, 19.98], [6.671, 5.734, 19.76], [4.331, 4.093, 22.101], [4.331, 7.87, 23.488], [7.485, 4.188, 17.593], [2.258, 4.774, 16.464], [7.831, 2.623, 23.489], [3.023, 0.698, 16.986], [4.348, 0.188, 13.983], [4.331, 9.343, 22.102], [2.61, 10.245, 20.397], [0.589, 1.928, 19.183], [3.538, 8.088, 17.911], [9.583, 10.458, 22.389], [0.835, 9.344, 22.102], [2.581, 5.208, 22.388], [7.83, 4.094, 22.099], [6.507, 2.56, 19.557], [1.971, 7.686, 19.087], [5.012, 10.344, 16.03], [9.994, 7.776, 19.693], [7.572, 8.898, 16.136], [9.581, 1.326, 23.861], [0.83, 6.619, 21.904], [0.81, 8.287, 13.633], [6.387, 9.544, 17.23], [1.316, 9.277, 15.083], [2.586, 9.208, 16.612], [7.586, 2.222, 15.652], [5.594, 7.774, 17.882], [7.556, 9.189, 19.058], [8.828, 1.364, 13.177], [9.636, 7.271, 16.527], [10.296, 9.113, 16.245], [3.245, 9.022, 13.741], [6.93, 2.976, 13.071], [4.332, 1.968, 18.034], [2.302, 7.454, 12.589], [0.451, 3.945, 16.769], [4.548, 4.088, 12.594], [4.894, 2.619, 15.254], [4.868, 4.476, 17.868], [1.269, 0.158, 18.321], [0.78, 3.932, 18.827], [5.627, 3.825, 14.129], [2.569, 0.631, 15.047], [9.142, 6.461, 15.112], [6.168, 2.607, 17.244], [8.075, 6.808, 17.771], [9.328, 1.772, 15.49], [10.131, 3.306, 15.015]]}, "structure_after_r2SCAN": {"cell_angstrom": [10.5, 10.5, 29.0], "elements": "O O O O Si O O Si O O O Si O O Si O O Si O O O O O O O O O O Si O Si O Si O O Si O Si O O O O Si O Si O O Si O O Si Si Si O O Si O O O O O Si Si O Si Si O Si Si Si O O O O O O O O O O Hf Hf Hf Hf Hf O Hf O O Hf Hf O O O O O O O O Hf O O O Hf Hf O Hf O O Hf Hf O Hf O O Hf O O O O O O Hf O O Hf Hf Hf O O Hf Hf Hf O Hf O O O O O O O O O Nb Nb O O O O O Nb O O O O Nb Sc O O O O O Nb O O Sc O Nb O", "tags": "01000010101100001000110010110110011101110110101010101000111111100011011021212121222121112212122222112212122111122221211112211211211122221111122111111111111111111111111111", "positions_angstrom": [[1.927, 1.31, 7.476], [6.655, 0.507, 13.514], [3.949, 4.829, 5.705], [0.362, 1.265, 5.355], [1.901, 1.433, 5.843], [4.692, 8.739, 5.221], [6.652, 7.015, 11.477], [2.369, 4.428, 5.835], [1.163, 1.5, 12.049], [0.579, 6.617, 7.279], [1.052, 6.302, 11.627], [2.87, 6.339, 15.472], [9.398, 4.539, 7.056], [5.057, 4.369, 7.906], [8.849, 8.543, 5.9], [2.846, 0.21, 5.329], [10.168, 9.925, 11.721], [0.757, 1.27, 8.592], [10.086, 7.746, 5.179], [2.122, 8.178, 5.7], [6.444, 5.33, 14.995], [8.912, 5.64, 11.402], [7.41, 8.107, 5.268], [7.438, 3.297, 8.281], [5.197, 2.817, 10.072], [5.612, 6.641, 6.514], [5.001, 7.971, 9.444], [1.957, 8.711, 11.046], [5.364, 5.053, 6.475], [0.286, 3.883, 11.675], [4.335, 2.849, 11.472], [6.166, 9.104, 7.339], [8.04, 3.655, 6.804], [2.829, 3.256, 11.044], [0.092, 5.179, 9.389], [8.664, 8.182, 9.047], [9.86, 1.13, 7.788], [10.469, 0.65, 12.695], [4.386, 1.42, 12.231], [0.78, 2.504, 9.592], [2.357, 2.89, 5.281], [7.705, 9.313, 9.711], [7.564, 6.013, 10.603], [6.804, 4.389, 5.994], [1.304, 2.794, 11.096], [1.598, 4.3, 7.29], [5.686, 9.37, 11.554], [5.981, 8.136, 6.031], [7.309, 1.0, 11.01], [1.528, 5.65, 5.08], [6.556, 10.23, 10.392], [9.491, 1.085, 6.201], [6.065, 3.778, 9.077], [8.904, 10.156, 5.749], [3.611, 9.394, 7.527], [0.962, 7.053, 5.761], [4.249, 6.936, 16.12], [10.093, 8.22, 9.801], [7.984, 6.742, 9.238], [0.961, 10.431, 9.441], [6.602, 4.824, 10.174], [7.479, 1.463, 12.554], [5.327, 7.826, 11.041], [8.875, 8.168, 7.475], [4.966, 9.235, 8.418], [0.256, 5.11, 7.794], [4.066, 7.123, 11.691], [10.445, 5.309, 11.001], [3.306, 9.262, 5.927], [0.576, 9.297, 10.498], [5.404, 0.045, 9.288], [8.444, 2.309, 5.981], [2.999, 6.774, 23.525], [2.993, 2.506, 19.573], [2.995, 1.525, 23.528], [0.314, 5.98, 17.325], [6.496, 9.214, 23.583], [7.503, 0.946, 17.366], [4.744, 1.564, 21.573], [6.406, 0.325, 20.04], [9.997, 5.403, 22.053], [4.747, 2.817, 23.157], [1.248, 8.066, 23.155], [6.546, 5.979, 16.916], [8.246, 8.067, 23.155], [2.823, 6.117, 13.886], [1.119, 6.124, 19.219], [10.175, 0.224, 19.867], [8.246, 1.567, 21.572], [1.247, 2.816, 23.156], [1.28, 9.492, 19.431], [2.997, 9.214, 23.587], [2.291, 2.589, 16.989], [1.248, 4.288, 21.767], [1.243, 1.565, 21.571], [2.997, 3.966, 23.585], [9.995, 6.771, 23.525], [8.244, 6.816, 21.57], [1.664, 7.402, 15.761], [4.606, 1.108, 19.533], [6.495, 6.773, 23.525], [9.997, 3.962, 23.578], [10.229, 2.175, 16.912], [2.999, 10.653, 22.058], [8.192, 0.954, 19.332], [6.496, 1.524, 23.528], [6.496, 5.403, 22.054], [0.297, 0.471, 14.289], [9.548, 2.632, 19.388], [8.386, 7.517, 19.465], [3.432, 3.975, 18.192], [8.246, 9.54, 21.767], [6.497, 10.653, 22.058], [9.997, 9.211, 23.578], [6.497, 3.965, 23.582], [8.226, 4.214, 19.272], [4.744, 6.814, 21.568], [9.79, 5.51, 19.949], [4.626, 10.124, 18.105], [2.98, 5.38, 19.68], [7.048, 5.847, 19.626], [4.746, 4.287, 21.768], [4.746, 8.065, 23.155], [7.846, 4.383, 17.333], [2.654, 4.991, 16.366], [8.247, 2.817, 23.156], [3.411, 0.892, 16.657], [4.652, 0.034, 13.658], [4.747, 9.538, 21.768], [3.01, 10.395, 20.065], [0.999, 2.111, 18.938], [3.948, 8.263, 17.622], [9.998, 10.652, 22.056], [1.25, 9.539, 21.769], [2.997, 5.402, 22.055], [8.246, 4.289, 21.766], [6.923, 2.703, 19.204], [2.371, 7.856, 18.778], [5.383, 10.297, 15.697], [10.37, 7.954, 19.334], [7.998, 8.9, 15.883], [9.997, 1.52, 23.528], [1.246, 6.814, 21.571], [0.992, 8.406, 13.495], [6.8, 9.653, 16.91], [1.632, 9.408, 14.907], [2.932, 9.392, 16.395], [7.82, 2.685, 15.248], [5.996, 7.909, 17.617], [7.958, 9.353, 18.737], [9.082, 1.477, 12.963], [9.946, 7.423, 16.298], [10.662, 9.253, 16.131], [3.421, 8.922, 13.604], [7.171, 3.04, 12.672], [4.707, 2.141, 17.764], [2.355, 7.406, 12.462], [0.832, 4.106, 16.499], [4.768, 3.989, 12.601], [5.193, 2.722, 15.207], [5.254, 4.677, 17.606], [1.661, 0.376, 18.015], [1.182, 4.09, 18.549], [6.026, 3.79, 14.009], [2.932, 0.682, 14.72], [9.522, 6.629, 14.855], [6.538, 2.791, 17.015], [8.415, 6.903, 17.547], [9.568, 2.074, 15.189], [10.482, 3.523, 14.71]]}, "run_times": ["melt and quench of 2 cells with the learned potential PET-MAD, 64 runs (170 atoms): 2,147 to 6,907 s each on 4 vCPUs (AMD EPYC, Intel Xeon).", "r²SCAN relaxation, 126 runs (170 atoms): 148 to 974 s each on 16 vCPUs (AMD EPYC, Intel Xeon).", "HSE06 single point, 4 runs (170 atoms): 543 to 800 s each on 16 vCPUs (AMD EPYC, Intel Xeon)."]}